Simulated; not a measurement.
{"reaction": "GaMe3(AsH3) → GaMe3 + AsH3", "what": "Loss of AsH3 from (arsine)trimethylgallium as a neutral molecule, in the gas", "ligands": {"Me": "methyl", "AsH3": "arsine"}, "about": "Each species is calculated as one uncharged molecule in vacuum, in its lowest form found, whatever its form in a real solid, liquid or vapour. Molecules are chosen to fill series, and some have never been made.", "series": ["Loss of AsH3 from MMe3(AsH3) as a neutral molecule, in the gas", "Loss of L from GaMe3L as a neutral molecule, in the gas", "Loss of AsH3 from Ga(AsH3)Z3 as a neutral molecule, in the gas"], "method": {"program": "The DFT code, in Gaussian basis sets, with all electrons and scalar relativity (X2C).", "structures": "Shapes, conformers and spins were searched with the learned potential OrbMol-v2. The lowest few of each spin were then relaxed in PBE0-D3(BJ), which also gave the harmonic vibrations. That used x2c-TZVPPall on C and H, and the energies' basis on other atoms.", "energies": "Single points on those structures, each with a search for lower electronic states, in x2c-TZVPPall (quadruple zeta from K on) with added diffuse functions, and with no counterpoise correction. Open shells are unrestricted, and so is a singlet where that lowers it. Each species has the spin that is lowest in ωB97M-V, which is the main method. ωB97M(2) is a double hybrid.", "CCSD(T)": "On restricted Hartree–Fock orbitals, in x2c-TZVPPall, plus MP2's change on going to x2c-QZVPPall with added diffuse functions. Hf to Hg instead have cc-pwCVTZ-PP and cc-pwCVQZ-PP, with core potentials. The valence is correlated, with any shells just under it, and the rest is frozen. It isn't extrapolated to a complete basis.", "thermal_terms": "An ideal gas at 1 bar, of rigid rotors with PBE0-D3(BJ)'s unscaled harmonic vibrations. The entropy of modes under about 100 cm⁻¹ is damped by Grimme's formula. Only one conformer counts, so entropies and free energies of floppy molecules are rough. All the methods share these terms, and the spin–orbit shift.", "charges_and_bond_orders": "Intrinsic charges and spin populations come from the DFT code's own form of intrinsic atomic orbitals, and bond orders are Wiberg–Mayer indices in similar orbitals.", "spin_orbit_coupling": "Only degenerate radicals' first-order lowering is counted, from their PBE0 orbitals, or for a free atom from the DFT code's built-in PBE atom."}, "check_against_measurements": "On 25 measured binding enthalpies of neutral ligands (mostly CO on transition metals, and amines and ethers on group 13), ωB97M-V is off by a mean of 13 kJ/mol (12%), and misses the marks that were set beforehand. Its changes between like molecules are 52% off, and 23 of the 27 clear ones have the right sign. The other methods' mean errors are PBE0-D3(BJ) 14% (a miss), r²SCAN-D4 17% (a miss), ωB97M(2) 27% (a miss), CCSD(T) 9.9% on 18. CCSD(T)'s leaves out 2 cases with a free Cu atom or opposed spins, withheld by a rule made after this check showed that such values can be far off.", "check_of_the_search": "Of 139 random reactions that were searched again, with 2.5 times the effort and other random starts, 0 of 263 species and 2 of 32 saddles came out over 4 kJ/mol lower. The largest fall in a barrier was 41 kJ/mol (13%). The reaction enthalpies moved by a mean of 0.1 kJ/mol (0.04%). That leaves out 1 whose repeat hadn't ended.", "products_less_reactants": {"enthalpy_at_298_K_kJ_per_mol": {"ωB97M-V": 20.2, "PBE0-D3(BJ)": 25.0, "r²SCAN-D4": 22.9, "ωB97M(2)": 22.7, "CCSD(T)": 22.9}, "agreement": "The 5 values agree on its sign. They span 5 kJ/mol, or 24% of ωB97M-V's.", "its_parts_kJ_per_mol": {"ωB97M-V electronic energy": 26.4, "spin–orbit shift": 0.0, "PBE0-D3(BJ) zero-point energy": -6.1, "heating to 298 K": -0.1}, "PBE0-D3(BJ)_entropy_at_298_K_J_per_mol_K": 135, "ωB97M-V_Gibbs_energy_at_1_bar_kJ_per_mol": {"298 K": -20, "500 K": -48, "700 K": -76}, "D3(BJ)_dispersion's_part_of_PBE0's_value_kJ_per_mol": 11.7}, "the_broken_bond_in_PBE0-D3(BJ)": {"ligand": "AsH3", "distances_Å": {"Ga–As": 2.795}, "bond_order": 0.39, "relaxed_force_constant_N_per_m": 21, "ligand's_intrinsic_charge_e": 0.22, "ligand's_Bader_charge_e": 0.09, "electronic_energy_to_part_the_unrelaxed_fragments_kJ_per_mol": 38, "their_relaxation_afterwards_kJ_per_mol": {"the rest": -5, "the ligand": -2}}, "ceilings_on_the_rate": {"method": "A rough ceiling, as no path was searched: the equilibrium constant, times the rate at which the two products would rejoin if every collision of hard spheres 5 Å across did so, and at most kT/h. A barrier to rejoining, a change of spin or the need to line up makes the real rate lower, perhaps by powers of ten. It's the forward rate alone, in the high-pressure limit, so a small molecule at a reactor's pressure can be far slower, and a surface far faster. The rates aren't checked against measurements, and an error of 10 kJ/mol changes one 8-fold at 300 °C. The methods share their entropies, whose error can be tenfold too, and isn't in the spread.", "200 °C": "In every method it's at the cap that kT/h sets, 10^13.0 per s, so the energies don't limit it.", "300 °C": "In every method it's at the cap that kT/h sets, 10^13.1 per s, so the energies don't limit it.", "400 °C": "In every method it's at the cap that kT/h sets, 10^13.1 per s, so the energies don't limit it."}, "species": [{"species": "GaMe3(AsH3)", "name": "(arsine)trimethylgallium", "formula": "C3H12AsGa", "spin": "singlet", "starts_relaxed": {"by the learned potential": 32, "by DFT, until clearly higher": 5}, "in_PBE0-D3(BJ)": {"bonds_to_the_centre": [{"ligand": "Me", "count": 3, "distances_Å": {"Ga–C": 1.976}, "bond_order": 0.86, "relaxed_force_constant_N_per_m": 213, "ligand's_intrinsic_charge_e": -0.33}, {"ligand": "AsH3", "count": 1, "distances_Å": {"Ga–As": 2.795}, "bond_order": 0.39, "relaxed_force_constant_N_per_m": 21, "ligand's_intrinsic_charge_e": 0.22}], "angles_degrees": {"As–Ga–C": [95, 96], "C–Ga–C": [119]}, "centre's_charge_e": {"intrinsic": 0.77, "Bader": 1.29}, "dipole_moment_D": 2.28, "highest_filled_level_eV": -7.09, "orbital_gap_eV": 6.46, "zero_point_energy_kJ_per_mol": 342.5, "entropy_at_298_K_J_per_mol_K": 451, "strongest_harmonic_infrared_bands_[cm⁻¹,km/mol]": [[567, 76], [737, 163], [769, 90], [2234, 105], [2256, 110]], "atoms_Å": "Ga 0.000 0.000 0.000; C 1.522 -0.956 -0.823; H 1.703 -1.883 -0.270; H 1.324 -1.231 -1.860; H 2.444 -0.372 -0.787; C -1.841 -0.592 -0.410; H -2.580 0.182 -0.196; H -2.087 -1.456 0.215; H -1.952 -0.903 -1.450; C 0.317 1.104 1.609; H 1.255 1.660 1.548; H -0.495 1.810 1.792; H 0.384 0.451 2.484; As -0.010 2.145 -1.791; H 1.161 3.091 -1.910; H -0.177 1.947 -3.278; H -1.051 3.232 -1.682"}}, {"species": "GaMe3", "name": "trimethylgallium (TMGa)", "formula": "C3H9Ga", "spin": "singlet", "starts_relaxed": {"by the learned potential": 16, "by DFT, until clearly higher": 1}, "in_PBE0-D3(BJ)": {"bonds_to_the_centre": [{"ligand": "Me", "count": 3, "distances_Å": {"Ga–C": 1.963}, "bond_order": 0.87, "relaxed_force_constant_N_per_m": 228, "ligand's_intrinsic_charge_e": -0.32}], "angles_degrees": {"C–Ga–C": [119, 120, 121]}, "centre's_charge_e": {"intrinsic": 0.96, "Bader": 1.32}, "dipole_moment_D": 0.02, "highest_filled_level_eV": -7.41, "orbital_gap_eV": 6.9, "zero_point_energy_kJ_per_mol": 279.1, "entropy_at_298_K_J_per_mol_K": 363, "strongest_harmonic_infrared_bands_[cm⁻¹,km/mol]": [[578, 88], [742, 48], [769, 67], [778, 57], [1222, 43]], "atoms_Å": "Ga 0.000 0.000 0.000; C -1.648 0.258 -1.034; H -2.503 -0.160 -0.495; H -1.580 -0.283 -1.982; H -1.853 1.307 -1.251; C 1.175 1.512 0.440; H 2.030 1.514 -0.244; H 1.577 1.424 1.451; H 0.670 2.474 0.342; C 0.517 -1.806 0.576; H 0.737 -1.819 1.646; H -0.250 -2.553 0.368; H 1.435 -2.108 0.063"}}, {"species": "AsH3", "name": "arsine", "formula": "H3As", "smiles": "[AsH3]", "spin": "singlet"}], "run_times": ["search over shapes, conformers and spins, with the learned potential OrbMol-v2, 3 runs (4 to 17 atoms): 18 to 68 s each on 4 vCPUs (AMD EPYC, Intel Xeon).", "PBE0-D3(BJ) relaxations and vibrations, in the DFT code (17 atoms): 207 s on 8 vCPUs (AMD EPYC).", "single points in four functionals, with PBE0's charges and bond orders, in the DFT code (17 atoms): 98 s on 8 vCPUs (AMD EPYC).", "PBE0-D3(BJ) relaxations and vibrations, in the DFT code, 2 runs (4 to 13 atoms): 25 to 44 s each on 4 vCPUs (AMD EPYC).", "single points in four functionals, with PBE0's charges and bond orders, in the DFT code, 2 runs (4 to 13 atoms): 11 to 55 s each on 4 vCPUs (AMD EPYC).", "CCSD(T) in a triple-zeta basis, and MP2 in a quadruple-zeta one, in the DFT code, 2 runs (13 to 17 atoms): 19 to 172 s each on 16 vCPUs (AMD EPYC).", "CCSD(T) in a triple-zeta basis, and MP2 in a quadruple-zeta one, in the DFT code (4 atoms): 5 s on 4 vCPUs (AMD EPYC).", "PBE0-D3(BJ) single points of the two unrelaxed fragments, in the DFT code (13 atoms): 10 s on 4 vCPUs (AMD EPYC)."]}